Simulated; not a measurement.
{"formula": "Ba4LaO5", "space_group": "I4", "property": "surface energy and work function", "of": {"face": "(1 3 0)", "termination": "O, with Ba4LaO3 at 0.25 Å beneath it as cut"}, "method": {"name": "r²SCAN on a slab", "program": "dft", "known_error": "In our r²SCAN tests, work functions were 0.2 eV too low on average and up to 0.7 (37 faces of 16 crystals), and five elements' mean surface energies within 21% of measurement; compounds' are untested."}, "notes": ["The surface stress is rough: in our test on one face of a metal, it went from 0.8 to 1.9 N/m with the mesh and the thickness.", "The cut breaks 10.8 Ba–O (2.72 to 2.98 Å) and 2.7 La–O (2.47 Å) bonds per nm², for the two new faces together.", "The slab is bare and stoichiometric. A learned potential (PET-OMat) chose its cut and starting positions, from which r²SCAN relaxed it. A reconstruction may have been missed, and no other thickness was tried."], "caution": "Some of these results are doubtful; see the notes after them.", "values": {"surface_energy_J_per_m2": 0.41, "work_function_eV": 2.69, "tensile_surface_stress_averaged_over_directions_N_per_m": 1.8, "outer_atoms_move_out_from_slab_middle_A": {"O": -0.39}}, "structure": {"cell": {"a": 8.622, "c": 5.458}, "sites": [["Ba", "8c", 0.1005, 0.3004, 0], ["La", "2a", 0, 0, 0.4885], ["O", "2a", 0, 0, 0.0305], ["O", "8c", 0.0921, 0.2715, 0.4995]], "relaxed_in": "r²SCAN", "starting_structure": "a calculated one from the Alexandria database", "slab": {"atoms": 40, "thickness_A": 10.9, "surface_cell": {"a": 5.46, "b": 13.9, "gamma": 78.7}}}, "ground_state": {"method": "r²SCAN", "program": "dft", "energy_above_hull_meV_per_atom": 28, "magnetic_order": "none"}, "notes_on_the_results": {"notes": ["Those differ slightly, which adds to the error of any difference between the runs, and can by itself fail a check."]}, "run_times": {"this_property": ["The learned potential PET-OMat, first guess at the structure, which DFT may not use (10 atoms): 12 s on 4 vCPUs (AMD EPYC).", "The learned potential PET-OMat, screening and relaxations of candidate slabs, 3 runs (at most 112 atoms): from 39 s (1 face) to 5.0 min (14 faces) on 16 vCPUs (AMD EPYC), summing to 6.6 min.", "r²SCAN relaxation in a fixed cell, 3 runs (cell with vacuum): from 94 s (30 atoms, 49 k-points, 6 steps) to 2.6 min (60 atoms, 18 k-points, 7 steps) on 16 vCPUs (AMD EPYC), summing to 5.8 min.", "r²SCAN single point, 3 runs (cell with vacuum): from 99 s (30 atoms, 100 k-points) to 2.2 min (30 atoms, 81 k-points) on 16 vCPUs (AMD EPYC), summing to 5.9 min.", "r²SCAN single point, 2 runs (10 atoms): 88 s (1,215 k-points) and 90 s (960 k-points) on 4 vCPUs (AMD EPYC 9R45).", "r²SCAN single point, 3 runs: from 44 s (10 atoms, 1,100 k-points) to 3.0 min (60 atoms, 45 k-points, cell with vacuum) on 16 vCPUs (AMD EPYC), summing to 5.1 min.", "r²SCAN relaxation in a fixed cell (30 atoms, 36 k-points, cell with vacuum, 8 steps): 37 s on one H100 GPU.", "Together these used 6.5 vCPU-hours and 37 s of an H100.", "These runs were for 4 cuts of its faces together."]}}